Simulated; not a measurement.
{"material": "amorphous SiO₂/largely crystalline HfO₂ with an oxide layer of 75% Ac and 25% Ga", "family": "dipole layers between amorphous silica and largely crystalline hafnia", "design": {"dopant": "Ac", "codopant": "Ga", "share": 25}, "added_cations_1e14_per_cm2": {"Ac": 5.44, "Ga": 1.81}, "method": "Learned potentials made this structure. NEP89 quenched the two films, and PET-MAD relaxed them, and then, with every mass set to 25 u, melted the middle of the stack at 5000 K, held it at 3200 K for 4.5 ps, cooled it to 1400 K in 9 ps and then to 100 K, and relaxed it. r²SCAN at 500 eV (PAW, Γ point, dipole correction) then relaxed it for up to 12 steps, towards 0.12 eV/Å. Atoms tagged 0 stayed where the potentials put them, and those tagged 2 moved as one body. The undoped stacks' and crystalline oxides' values were calculated beforehand in the DFT code, with the same PAW files. A threshold shift is the vacuum step of a blank, which is the same stack with a layer of HfO₂, less this stack's.", "check_against_measurements": "This method missed its check: for six elements, differences between mean shifts were 0.32 V off, where 0.25 was allowed and predicting no change gives 0.44. That supports a large change's direction, and not its size. The other quantities are unchecked. No measured shift was compared for Ac. No measured shift was compared for Ga.", "limits": "There is no silicon channel, gate metal or fixed charge, and the layer was put at the interface by hand. The potentials have no explicit long-range electrostatics. PET-MAD's energies favour large dipoles more than r²SCAN's do, so it probably exaggerates differences between layers. The slab's free faces can set its gap. The melt's height is fixed by an assumed volume for each oxide, which the added thickness mostly repeats.", "note": "This is one small glass. Its step scatters from glass to glass by 0.6 to 1.2 V, depending on the layer, so only the mean of many is a prediction. A state's shares are as the DFT code divides it among the atoms, and another division would give other shares.", "zero_of_the_shifts": "The blank only adds HfO₂ to HfO₂, which should shift nothing, yet its vacuum step lies 0.26 ± 0.05 V from that of the stack with no layer, for an unknown cause. So the zero of these shifts is unsure by about that much, and those from the blank were mostly more negative than the measured ones.", "threshold_shift_of_all_cells_V": {"mean": -0.491, "standard_error": 0.072, "cells": 126, "mean_from_the_stack_with_no_layer": -0.238}, "r2SCAN": {"vacuum_step_hafnia_less_silica_eV": -0.425, "slab_gap_eV": 4.063, "highest_filled_state_shares": {"O": 0.94, "Si": 0.01, "Hf": 0.02, "Ac": 0.03, "Ga": 0.0}, "lowest_empty_state_shares": {"O": 0.66, "Si": 0.08, "Hf": 0.06, "Ac": 0.09, "Ga": 0.12}, "threshold_shift_V": -1.351, "largest_force_left_eV_per_angstrom": 0.118, "dopants": {"Ac": {"effective_coordination_number": 5.91, "oxygen_bond_angstrom": 2.566, "share_of_its_oxygens_on_Si": 0.32, "share_of_its_oxygens_on_Hf": 0.64}, "Ga": {"effective_coordination_number": 4.33, "oxygen_bond_angstrom": 1.894, "share_of_its_oxygens_on_Si": 0.38, "share_of_its_oxygens_on_Hf": 0.62}}, "Si_O_Si_bridges": 43, "oxygens_on_one_Si": 10, "O_O_bonds": 0}, "structure_from_the_learned_potentials": {"cell_angstrom": [10.5, 10.5, 30.0], "elements": "O O Si O Si Si Si O O O O Si O O O O O O O Si O Si O Si O Si Si O O Si O Si O O O O O Si O O Si O Si Si O O Si O O O O Si Si O O O Si O Si O O O O O O O O Si O Si Si O O O O O Hf O O Hf Hf Hf O O Hf O O O O O Hf O O Hf Hf Hf Hf O O O O O Hf O Hf O O O Hf O O O O O O O Hf Hf Hf Hf Hf O Hf Hf O O O O O O Hf O O Hf O O O Hf O O Hf O O O Ac O O Ac O O Ac Ga O O Ac Ac O Ac O O O O Ga O", "tags": "10101110010010010110101010010010010000111011101000000100111001110110001011212111111121122221121212111121122121122222111111212111111121111221111111111111111111111111", "positions_angstrom": [[4.47, 3.168, 11.714], [4.858, 1.587, 7.598], [4.832, 6.667, 9.433], [4.294, 5.002, 6.676], [1.294, 2.165, 12.468], [4.08, 1.604, 11.461], [0.384, 1.396, 15.323], [9.667, 4.363, 6.081], [8.791, 8.791, 8.224], [3.723, 1.284, 9.933], [9.619, 6.216, 7.744], [8.195, 3.984, 6.702], [4.168, 5.421, 10.264], [8.882, 0.385, 5.129], [7.023, 5.058, 6.345], [8.62, 2.876, 10.795], [2.601, 3.229, 5.865], [1.594, 1.407, 16.408], [6.282, 3.701, 10.014], [2.325, 1.642, 5.966], [0.808, 4.932, 14.459], [7.65, 1.052, 5.975], [9.339, 8.426, 16.342], [9.894, 7.629, 8.48], [5.498, 7.62, 10.545], [5.708, 5.776, 6.933], [1.197, 8.036, 6.205], [4.265, 2.365, 17.539], [0.794, 8.129, 7.802], [0.125, 5.529, 6.65], [1.418, 3.757, 12.111], [8.999, 10.402, 8.23], [2.305, 1.253, 7.569], [9.651, 5.93, 12.474], [0.942, 1.291, 5.223], [7.701, 0.554, 7.527], [5.988, 5.991, 8.521], [3.509, 1.893, 8.475], [9.68, 2.47, 15.718], [7.744, 7.469, 11.852], [5.21, 4.401, 11.0], [0.524, 9.231, 5.352], [6.182, 7.08, 11.911], [6.633, 0.79, 12.994], [1.094, 2.106, 14.04], [8.339, 3.732, 8.298], [1.793, 4.941, 13.197], [3.242, 3.494, 8.485], [4.696, 9.592, 7.041], [5.389, 7.23, 6.272], [7.774, 2.646, 5.922], [4.857, 0.524, 6.34], [4.173, 8.086, 6.949], [8.234, 5.401, 10.307], [3.883, 7.493, 8.443], [3.593, 0.827, 5.357], [7.875, 3.93, 9.808], [7.994, 0.678, 12.074], [8.97, 6.543, 11.176], [1.544, 5.079, 7.31], [6.196, 0.616, 5.442], [0.058, 1.455, 11.708], [5.278, 0.697, 12.041], [9.888, 7.381, 10.113], [0.556, 6.672, 5.584], [9.17, 0.455, 9.733], [2.694, 1.37, 12.249], [10.387, 0.167, 5.709], [2.803, 8.039, 6.088], [2.924, 4.26, 7.08], [9.075, 1.336, 11.065], [10.269, 0.291, 7.32], [7.436, 2.687, 20.371], [8.53, 1.086, 22.041], [6.094, 4.502, 23.047], [6.37, 8.576, 16.298], [1.819, 6.248, 24.024], [5.059, 6.258, 21.609], [6.668, 7.964, 18.922], [1.593, 6.235, 20.313], [4.797, 8.516, 18.656], [1.752, 9.795, 20.269], [3.795, 9.009, 16.938], [8.465, 8.016, 22.026], [9.504, 1.0, 23.802], [0.327, 4.719, 20.492], [2.536, 2.826, 22.135], [6.092, 1.002, 23.054], [8.29, 2.749, 24.148], [3.148, 8.0, 23.985], [6.982, 6.254, 22.429], [5.258, 7.643, 13.123], [3.121, 4.789, 16.411], [1.819, 9.746, 24.027], [4.135, 8.006, 22.183], [6.982, 2.751, 22.429], [1.339, 2.602, 20.322], [8.288, 6.244, 24.144], [8.648, 4.486, 18.051], [5.654, 4.056, 18.645], [7.534, 9.881, 20.512], [0.368, 0.691, 20.585], [9.506, 4.5, 23.789], [7.733, 6.109, 20.482], [5.803, 2.066, 19.028], [3.144, 0.998, 23.975], [0.067, 2.742, 23.085], [1.734, 9.798, 18.26], [6.982, 9.752, 22.432], [8.464, 4.354, 22.098], [3.172, 4.719, 20.318], [8.287, 9.746, 24.154], [0.066, 6.247, 23.088], [0.066, 9.746, 23.097], [6.091, 8.002, 23.056], [0.779, 4.495, 24.861], [4.104, 4.504, 22.129], [4.04, 0.986, 22.115], [4.964, 9.103, 15.135], [8.814, 4.331, 19.993], [3.686, 4.441, 18.343], [7.448, 1.291, 18.271], [9.504, 8.0, 23.797], [8.384, 8.038, 19.913], [3.146, 4.502, 23.973], [2.58, 6.352, 22.152], [9.337, 9.718, 18.71], [3.426, 8.181, 20.138], [8.98, 5.756, 15.443], [1.969, 3.203, 18.576], [0.182, 8.317, 17.801], [5.039, 9.775, 21.596], [0.779, 1.0, 24.871], [3.245, 0.518, 17.268], [1.261, 7.361, 16.311], [4.865, 0.124, 18.668], [9.474, 6.948, 18.578], [1.818, 2.747, 24.022], [0.778, 7.994, 24.869], [10.199, 10.492, 15.007], [8.843, 0.909, 19.932], [4.279, 0.499, 15.476], [9.919, 2.623, 19.496], [5.043, 2.674, 21.329], [8.08, 10.386, 16.325], [0.642, 8.064, 20.197], [6.652, 2.205, 13.764], [8.418, 4.024, 14.029], [3.418, 4.754, 13.576], [6.576, 10.084, 14.068], [0.369, 4.384, 16.956], [3.712, 6.603, 13.448], [1.983, 6.534, 12.715], [2.904, 1.088, 20.303], [10.339, 7.436, 14.384], [4.602, 3.139, 15.073], [2.606, 9.712, 22.175], [7.106, 6.036, 17.099], [3.712, 7.424, 15.047], [6.009, 5.411, 12.046], [1.916, 6.052, 18.388], [4.464, 6.561, 17.862], [2.991, 6.724, 16.658], [6.444, 4.502, 15.297]]}, "structure_after_r2SCAN": {"cell_angstrom": [10.5, 10.5, 30.0], "elements": "O O Si O Si Si Si O O O O Si O O O O O O O Si O Si O Si O Si Si O O Si O Si O O O O O Si O O Si O Si Si O O Si O O O O Si Si O O O Si O Si O O O O O O O O Si O Si Si O O O O O Hf O O Hf Hf Hf O O Hf O O O O O Hf O O Hf Hf Hf Hf O O O O O Hf O Hf O O O Hf O O O O O O O Hf Hf Hf Hf Hf O Hf Hf O O O O O O Hf O O Hf O O O Hf O O Hf O O O Ac O O Ac O O Ac Ga O O Ac Ac O Ac O O O O Ga O", "tags": "10101110010010010110101010010010010000111011101000000100111001110110001011212111111121122221121212111121122121122222111111212111111121111221111111111111111111111111", "positions_angstrom": [[4.492, 3.213, 11.725], [4.858, 1.587, 7.598], [4.832, 6.673, 9.443], [4.294, 5.002, 6.676], [1.35, 2.222, 12.495], [4.133, 1.644, 11.484], [0.545, 1.447, 15.427], [9.667, 4.363, 6.081], [8.791, 8.791, 8.224], [3.768, 1.32, 9.94], [9.619, 6.216, 7.744], [8.195, 3.984, 6.702], [4.176, 5.419, 10.248], [8.882, 0.385, 5.129], [7.023, 5.058, 6.345], [8.664, 2.862, 10.764], [2.601, 3.229, 5.865], [1.812, 1.517, 16.451], [6.319, 3.738, 10.032], [2.325, 1.642, 5.966], [0.898, 4.952, 14.556], [7.65, 1.052, 5.975], [9.501, 8.525, 16.592], [9.894, 7.629, 8.48], [5.468, 7.653, 10.541], [5.708, 5.776, 6.933], [1.197, 8.036, 6.205], [4.456, 2.477, 17.709], [0.794, 8.129, 7.802], [0.125, 5.529, 6.65], [1.501, 3.825, 12.184], [8.999, 10.402, 8.23], [2.305, 1.253, 7.569], [9.671, 6.067, 12.557], [0.942, 1.291, 5.223], [7.701, 0.554, 7.527], [5.988, 5.991, 8.521], [3.509, 1.893, 8.475], [9.833, 2.475, 15.9], [7.738, 7.525, 11.771], [5.235, 4.435, 11.012], [0.524, 9.231, 5.352], [6.184, 7.133, 11.905], [6.715, 0.857, 13.044], [1.099, 2.141, 14.055], [8.339, 3.732, 8.298], [1.888, 4.993, 13.299], [3.242, 3.494, 8.485], [4.696, 9.592, 7.041], [5.389, 7.23, 6.272], [7.774, 2.646, 5.922], [4.857, 0.524, 6.34], [4.173, 8.086, 6.949], [8.33, 5.398, 10.34], [3.883, 7.493, 8.443], [3.593, 0.827, 5.357], [7.915, 3.946, 9.832], [8.071, 0.685, 12.103], [9.001, 6.588, 11.214], [1.544, 5.079, 7.31], [6.196, 0.616, 5.442], [0.129, 1.507, 11.691], [5.358, 0.773, 12.067], [9.913, 7.402, 10.107], [0.556, 6.672, 5.584], [9.212, 0.452, 9.729], [2.738, 1.406, 12.261], [10.387, 0.167, 5.709], [2.803, 8.039, 6.088], [2.924, 4.26, 7.08], [9.133, 1.342, 11.076], [10.269, 0.291, 7.32], [7.597, 2.81, 20.598], [8.722, 1.22, 22.266], [6.273, 4.642, 23.276], [6.508, 8.7, 16.438], [1.998, 6.389, 24.253], [5.238, 6.399, 21.847], [6.849, 8.11, 19.1], [1.801, 6.346, 20.52], [4.971, 8.627, 18.801], [1.975, 9.928, 20.464], [3.941, 9.126, 17.091], [8.646, 8.155, 22.252], [9.683, 1.14, 24.031], [0.524, 4.847, 20.724], [2.698, 2.969, 22.371], [6.271, 1.142, 23.283], [8.469, 2.89, 24.377], [3.328, 8.14, 24.214], [7.161, 6.395, 22.658], [5.312, 7.688, 13.153], [3.27, 4.877, 16.59], [1.998, 9.886, 24.256], [4.314, 8.147, 22.408], [7.162, 2.891, 22.658], [1.527, 2.728, 20.548], [8.467, 6.384, 24.373], [8.83, 4.608, 18.299], [5.805, 4.162, 18.886], [7.708, 10.019, 20.744], [0.568, 0.8, 20.788], [9.685, 4.64, 24.018], [7.889, 6.244, 20.717], [5.98, 2.178, 19.218], [3.324, 1.138, 24.204], [0.246, 2.882, 23.314], [1.909, 9.948, 18.449], [7.161, 9.892, 22.661], [8.645, 4.492, 22.327], [3.372, 4.832, 20.527], [8.467, 9.886, 24.384], [0.246, 6.388, 23.317], [0.245, 9.886, 23.326], [6.271, 8.142, 23.285], [0.958, 4.635, 25.091], [4.281, 4.646, 22.355], [4.219, 1.126, 22.355], [5.1, 9.204, 15.276], [8.999, 4.456, 20.223], [3.843, 4.523, 18.528], [7.635, 1.424, 18.472], [9.683, 8.14, 24.026], [8.538, 8.166, 20.124], [3.326, 4.642, 24.203], [2.762, 6.482, 22.38], [9.522, 9.845, 18.945], [3.659, 8.323, 20.339], [9.177, 5.841, 15.668], [2.155, 3.265, 18.785], [0.355, 8.438, 18.015], [5.221, 9.919, 21.844], [0.958, 1.14, 25.1], [3.416, 0.631, 17.417], [1.418, 7.43, 16.53], [5.023, 0.228, 18.841], [9.675, 7.077, 18.854], [1.997, 2.887, 24.251], [0.957, 8.135, 25.098], [10.41, 10.505, 15.146], [9.034, 1.031, 20.146], [4.449, 0.607, 15.632], [10.095, 2.752, 19.764], [5.211, 2.827, 21.607], [8.261, 10.513, 16.498], [0.897, 8.193, 20.41], [6.782, 2.282, 13.789], [8.605, 4.113, 14.196], [3.509, 4.798, 13.688], [6.64, 10.156, 14.124], [0.523, 4.481, 17.138], [3.811, 6.65, 13.624], [2.078, 6.605, 12.883], [3.116, 1.224, 20.546], [10.5, 7.529, 14.57], [4.768, 3.212, 15.211], [2.781, 9.842, 22.404], [7.297, 6.157, 17.285], [3.872, 7.496, 15.209], [6.024, 5.468, 12.028], [2.124, 6.121, 18.604], [4.642, 6.684, 18.018], [3.151, 6.805, 16.841], [6.619, 4.593, 15.464]]}, "run_times": ["melt and quench of 2 cells with the learned potential PET-MAD, 64 runs (164 atoms): 3,773 to 7,438 s each on 4 vCPUs (AMD EPYC).", "r²SCAN relaxation, 128 runs (164 atoms): 340 to 8,489 s each on 16 vCPUs (AMD EPYC, Intel Xeon).", "HSE06 single point, 4 runs (164 atoms): 819 to 1,460 s each on 16 vCPUs (AMD EPYC)."]}